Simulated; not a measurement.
{"defect": "a vacancy of O", "place": "0.3 Å into the amorphous HfO₂ from interface 3, the second interface of SiO₂ with HfO₂", "stack": "HfO₂/SiO₂ on Si(001) (model 2)", "series": ["the O vacancy in a stack of HfO₂/SiO₂ on Si(001) (model 2), by its depth at interface 3, the second interface of SiO₂ with HfO₂"], "model": "The clean cell has 289 atoms and is 10.9 × 10.9 Å in the plane. It repeats 16 Å of Si, 6 Å of amorphous SiO₂, 11 Å of amorphous HfO₂ and 6 Å of amorphous SiO₂, with no vacuum. The cell is a periodic stack of 16 Å of Si(001), at its own r²SCAN lattice in the plane, and 11 Å of amorphous HfO₂, of about 9.3 g/cm³, with 6 Å of amorphous SiO₂ between them on each side. The channel's two faces have 24 Si–O and 4 Si–H bonds, and 2 Si–Si between their own atoms. The film has just enough oxygen to close every shell. The learned potentials NEP89 and PET-MAD melted the film and cooled it over about 160 ps, with restraints that kept the faces' chosen bonds, the layers and a small dipole, and kept it from crystallising. It was chosen from several such quenches for a clean gap and a weak field in the channel, in r²SCAN. r²SCAN made and undid 48 defects in it, to let it settle, and relaxed its atoms and its period. A real interface has many local structures, and this is only one model. The disorder of so small a cell leaves a built-in field of about 0.6 V/nm in the film, in HSE06, which shifts its levels with depth.", "method": "Plane-wave PAW DFT in our DFT code, with waves that fade out about a cutoff of 510 eV and end at 561, the one k-point (¼, ¼, ¼) and 0.01 eV of Gaussian smearing. The meta-GGA r²SCAN and the screened hybrid HSE06 each relaxed all the atoms, at a fixed lattice. The learned potential PET-MAD, which knows no charge, relaxed 34 starts near this site and proposed 4 forms. Rough neutral single points, and then the relaxed states' orbitals, suggested which charges could be stable with the Fermi level between about -1.6 and 2.7 eV on HSE06's scale below. No charge past ±4 was tried, nor past ±2 in a cell that differs from the clean one only by an O atom or an added H. r²SCAN relaxed the likeliest forms, and some that were built by rule, with the charge +2, +1 or 0. In each charge that it held, it also relaxed any new form among the lowest two that another learned potential found from those forms and 32 or more distortions. That search had two rounds, whose starts and forms are counted together, repeats included. The second had more and other distortions, and handed up to twice as many forms to r²SCAN. HSE06 relaxed the lowest of them and further starts, with the charge +2, +1 or 0. Each charge's lowest state was then solved again, in every functional, with a free spin and a search for lower electronic states. A charge counts only if it stays at the defect. Its periodic images are removed by this study's own solution of Komsa and Pasquarello's model, with a Gaussian charge and a fitted dipole between layers of calculated permittivity, lined up at the far atoms. As a check, HSE06 relaxed each state again in a cell of twice the area, without that search. A layer's band edges are calculated apart, in the same functional on a k-mesh, and lined up by the potential at its inner atoms. They are the bulk material's, and lack a thin layer's confinement, though a monolayer's are those of the lone sheet. A crystal's have r²SCAN's shift from spin–orbit coupling, which nothing else has, and a glass's lie in the tails of its bands. No energy has vibrations or temperature.", "known_errors": "Against 10 measured levels of dangling bonds at Si and SiC under SiO₂, HSE06 was 0.58 eV off on average (28% of the gap). That failed our check, as it did no better between like cases than predicting no change. On Si its +1/0 levels were on average 0.31 eV too low (28%), and its 0/−1 levels 0.13 eV too high (12%). On SiC those of a C adatom over a second-layer C, which may not be the measured centre, were 2.01 eV too high (62%). Against 46 measured levels of main-group defects in bulk crystals, placed in the middle of such stacks' channels, HSE06 gave a value for 43, and was 0.13 eV off on average (7% of the gap). That missed our marks, but beat predicting no change between like cases. Against 24 measured levels of transition metals placed likewise, HSE06 was 0.18 eV off on average (13% of the gap). That passed our check. Against 9 measured levels in insulators, which are less surely assigned, HSE06 gave a value for 7, and was 0.54 eV off on average (8% of the insulator's calculated gap), mostly too low. That missed our marks, but beat predicting no change between like cases. Against 36 measured valence offsets at insulators, HSE06 was 0.73 eV off on average (36% of their size), mostly too low. That missed our marks, but beat predicting no change between like cases. HSE06's isotropic hyperfine couplings were a median of 22% from 9 measured ones. That missed our marks, but beat predicting no change between like cases. This stack's HSE06 barrier for holes from Si into amorphous SiO₂, as a mean over its interfaces, is 0.63 eV (14%) under the median of 4 laboratories' measurements. This stack's HSE06 barrier for holes from amorphous HfO₂ into amorphous SiO₂, as a mean over its interfaces, is 0.32 eV (32%) under the median of 2 laboratories' measurements. This stack's HSE06 barrier for electrons from the valence edge of Si into amorphous SiO₂, as a mean over its interfaces, is 0.60 eV (14%) under the median of 2 laboratories' measurements. A 4×4 k-mesh moved r²SCAN's formation energies of seven defects by up to 0.03 eV (about 1%) in a stack on Si that is 12 Å wide, and a Si vacancy's by 0.18 eV (about 5%) in one of 11 Å. The search for forms had one round unless the method says two, and it can miss a lower one, above all in a glass. After one round, a harder search put some charge over 0.1 eV lower in r²SCAN in 18 of 70 random defects, by 0.55 eV on average (19% of those formation energies) and up to 1.3. After two, a third round did so in 8 of 50 others, by 0.47 eV on average (23% of those formation energies) and up to 1.0. A state with fewer than two unpaired electrons had our DFT code's light search for lower electronic states, and its standard one lowered none of 180 such states. In 139 defects, VASP's r²SCAN levels on the same structures differed by 0.02 eV on average (0.8% of the first layer's HSE06 gap).", "notes": ["In HSE06's charge +2 every held start rebonded, so that the defect left the site at which it was made, or spread into the glass. A level to a charge that stayed includes that rearrangement, which needn't be undone when the carrier returns.", "In HSE06's charge +2 the atoms that have moved or rebonded reach nearly or right across the cell, so that form may need its own periodic images. ", "No vacancy was annealed. An ionic glass can close up around an ionised one, so charge +2 may reach lower forms, which would raise its levels. In two bulk cells of amorphous IGZO, anneals gained 0.5 to 0.9 eV, though much of that may have been the glass's own ageing.", "The defect may have further levels in its own layer's wider gap, since a charge whose orbital lies in the bands of Si can't be kept on it here.", "A level within about 1 eV of an edge of amorphous HfO₂ may be that of a carrier which the glass traps by itself, beside the defect.", "At a level outside the gap of Si, one of the two charges would in time give its carrier to those bands. It stays at the defect here, since this thin cell's gap is wider or its own atoms hold it."], "conventions": "Edges, levels and orbitals count from each functional's own valence edge of Si, where that layer comes nearest to the defect. A formation energy has the Fermi level there, and exchanges atoms with O₂ molecules. Atoms keep their numbers in the clean stack. The near atoms' places count from the defect's centre, with z across the layers. Each is at its periodic image nearest that, so a bond may cross the cell's edge. An IAO charge is an atom's charge in our DFT code's intrinsic atomic orbitals. A distortion includes any shift of whole layers against each other, which so small a cell can exaggerate.", "the_site_in_the_clean_stack_in_HSE06": {"atoms": [{"atom": "O195", "bonds_angstrom": ["Hf 1.997", "Hf 2.099", "Hf 2.190"], "bond_angles_degrees": [103.0, 103.0, 136.9], "iao_charge": -0.78}], "distances_between_its_neighbours_angstrom": [3.28, 3.36, 3.81]}, "band_edges_eV": {"HSE06": {"Si": {"valence": 0.0, "conduction": 1.13}, "amorphous HfO₂": {"valence": -2.77, "conduction": 2.78}, "amorphous SiO₂": {"valence": -3.58, "conduction": 3.89}}, "HISS": {"Si": {"valence": 0.0, "conduction": 1.41}, "amorphous HfO₂": {"valence": -3.15, "conduction": 3.21}, "amorphous SiO₂": {"valence": -4.09, "conduction": 4.45}}, "TASK": {"Si": {"valence": 0.0, "conduction": 1.0}, "amorphous HfO₂": {"valence": -2.53, "conduction": 2.78}, "amorphous SiO₂": {"valence": -3.35, "conduction": 5.15}}, "r²SCAN": {"Si": {"valence": 0.0, "conduction": 0.76}, "amorphous HfO₂": {"valence": -2.29, "conduction": 2.15}, "amorphous SiO₂": {"valence": -3.01, "conduction": 3.35}}, "G₀W₀ from HSE06, in the bulk crystal, on HSE06's scale, with no like correction to the defect's levels": {"known_error": "G₀W₀'s edges aren't shown to be better than the hybrids'. It has no vertex terms or vibrations, its gap of Si is 1.41 eV, or 26% over the 1.12 measured at room temperature, and a start from r²SCAN made seven crystals' gaps 6 to 15% narrower.", "Si": {"valence": -0.55, "conduction": 0.86}}}, "lowest held charges as the Fermi level rises through the gap of Si": {"HSE06": ["+2"], "HISS": ["+2"], "TASK": ["+2"], "r²SCAN": ["+2"]}, "charge_transition_levels": [{"charges": "+2/+1", "eV": {"HSE06": 3.12, "HISS": 3.34, "TASK": 3.15, "r²SCAN": 2.84}, "against Si": {"over the conduction edge": ["HSE06", "HISS", "TASK", "r²SCAN"]}, "in_HSE06": {"both_charges_can_be_the_lowest": false, "mass_weighted_distortion_angstrom_root_u": 24.6, "note": "The two charges differ in their bonds, so the distortion and any relaxation energy include that rebonding, which may have a barrier.", "from the edges of Si, eV": {"over_valence": 3.12, "under_conduction": -1.99}, "from the edges of amorphous HfO₂, eV": {"over_valence": 5.89, "under_conduction": -0.33}, "from the edges of amorphous SiO₂, eV": {"over_valence": 6.7, "under_conduction": 0.77}}}, {"charges": "+2/0", "eV": {"HSE06": 1.9, "HISS": 2.1, "TASK": 1.85, "r²SCAN": 1.66}, "against Si": {"over the conduction edge": ["HSE06", "HISS", "TASK", "r²SCAN"]}, "in_HSE06": {"both_charges_can_be_the_lowest": true, "mass_weighted_distortion_angstrom_root_u": 25.6, "note": "The two charges differ in their bonds, so the distortion and any relaxation energy include that rebonding, which may have a barrier.", "from the edges of Si, eV": {"over_valence": 1.9, "under_conduction": -0.77}, "from the edges of amorphous HfO₂, eV": {"over_valence": 4.67, "under_conduction": 0.89}, "from the edges of amorphous SiO₂, eV": {"over_valence": 5.48, "under_conduction": 1.99}}}, {"charges": "+1/0", "eV": {"HSE06": 0.68, "HISS": 0.85, "TASK": 0.55, "r²SCAN": 0.47}, "against Si": {"in the gap": ["HSE06", "HISS", "TASK", "r²SCAN"]}, "in_HSE06": {"both_charges_can_be_the_lowest": false, "from the edges of Si, eV": {"over_valence": 0.68, "under_conduction": 0.45}, "from the edges of amorphous HfO₂, eV": {"over_valence": 3.45, "under_conduction": 2.11}, "from the edges of amorphous SiO₂, eV": {"over_valence": 4.26, "under_conduction": 3.21}, "eV in a cell of twice the area": 0.67}}], "charge_states": [{"charge": "+2", "formation_energy_eV": {"HSE06": 2.85, "HISS": 2.82, "r²SCAN": 3.6}, "in_HSE06": {"net_spin_moment_mu_B": 0, "atoms": [{"atom": "Hf183", "bonds_angstrom": {"O193": 1.984, "O121": 1.992, "O139": 1.996, "O262": 2.186, "O272": 2.363, "O207": 2.482}, "iao_charge": 1.65, "iao_charge_in_the_clean_stack": 1.64}, {"atom": "Hf194", "bonds_angstrom": {"O264": 1.976, "O202": 2.075, "O169": 2.079, "O263": 2.142, "O193": 2.152, "O244": 2.191}, "iao_charge": 1.65, "iao_charge_in_the_clean_stack": 1.6}, {"atom": "Hf258", "bonds_angstrom": {"O187": 1.914, "O205": 2.087, "O223": 2.093, "O121": 2.125, "O169": 2.14, "O193": 2.196}, "iao_charge": 1.59, "iao_charge_in_the_clean_stack": 1.59}, {"atom": "O121", "bonds_angstrom": {"Hf183": 1.992, "Hf258": 2.125, "Hf132": 2.19}, "bond_angles_degrees": [103.6, 112.5, 138.6], "iao_charge": -0.77, "iao_charge_in_the_clean_stack": -0.72}, {"atom": "Hf172", "bonds_angstrom": {"O212": 2.027, "O200": 2.057, "O207": 2.057, "O139": 2.07, "O140": 2.096, "O149": 2.161}, "iao_charge": 1.52, "iao_charge_in_the_clean_stack": 1.53}, {"atom": "Hf213", "bonds_angstrom": {"O282": 1.965, "O263": 2.003, "O177": 2.061, "O262": 2.126, "O207": 2.214, "O244": 2.257}, "iao_charge": 1.65, "iao_charge_in_the_clean_stack": 1.57}, {"atom": "Hf132", "bonds_angstrom": {"O226": 2.016, "O224": 2.116, "O200": 2.167, "O121": 2.19, "O207": 2.193, "O126": 2.194, "O177": 2.204}, "iao_charge": 1.57, "iao_charge_in_the_clean_stack": 1.56}, {"atom": "O193", "bonds_angstrom": {"Hf183": 1.984, "Hf194": 2.152, "Hf258": 2.196}, "bond_angles_degrees": [101.4, 104.3, 140.7], "iao_charge": -0.76, "iao_charge_in_the_clean_stack": -0.78}], "distances_across_the_defect_angstrom": {"Hf183–Hf258": 3.24, "Hf194–Hf258": 3.43, "Hf183–Hf194": 3.9}, "new_bonds_angstrom": {"O121–Hf258": 2.12, "Hf132–O207": 2.19, "O173–Hf231": 2.55, "Hf183–O207": 2.48, "O193–Hf194": 2.15, "Hf213–O244": 2.26}, "broken_bonds_angstrom": {"O121–Hf172": 3.76, "O121–Hf213": 4.01, "Hf132–O193": 4.63, "Hf150–O207": 4.42, "Hf158–O207": 4.43, "O207–Hf267": 4.12}, "largest_move_of_a_host_atom_angstrom": {"within 5 Å": 2.5, "beyond": 0.81}, "included_correction_for_periodic_images_eV": -0.5, "near_atoms_angstrom": {"O193": [0.01, -0.02, -0.07], "Hf183": [0.59, -1.9, -0.35], "Hf194": [0.73, 1.99, -0.31], "Hf258": [-1.95, -0.02, -1.04], "O169": [-1.0, 1.85, -1.46], "O121": [-1.11, -1.94, -1.39], "O272": [0.82, -1.87, 2.0], "O187": [-2.79, 0.57, 0.57], "O264": [2.29, 1.63, 0.84], "O139": [2.06, -1.37, -1.58], "O124": [-1.48, -0.65, 2.51], "O202": [1.87, 1.42, -1.95], "Si182": [-2.37, 0.65, 2.11], "Si247": [-0.02, -0.92, 3.13], "O159": [0.82, 0.41, 3.31], "O244": [0.06, 3.72, 0.86], "O262": [0.27, -3.8, 0.69], "O223": [-2.83, 0.79, -2.76], "O205": [-3.8, -0.97, -1.26], "O263": [1.1, 3.72, -1.53], "O207": [0.83, -3.78, -1.95], "O200": [0.3, -2.04, -3.82], "Hf172": [2.12, -2.73, -3.15], "Hf132": [-1.09, -3.46, -2.96], "O140": [3.02, -1.09, -4.1], "Hf213": [0.55, 5.4, -0.57], "O177": [-1.23, -5.15, -1.54], "O226": [-3.05, -3.89, -2.75], "O126": [-1.93, -2.48, -4.74], "O282": [2.45, -5.13, -0.2], "O212": [3.82, -3.81, -2.96], "O224": [-0.74, -4.78, -4.58], "O149": [2.55, -3.64, -5.06]}}}, {"charge": "+1", "formation_energy_eV": {"HSE06": 5.96, "HISS": 6.16, "r²SCAN": 6.45}, "in_HSE06": {"net_spin_moment_mu_B": 1, "atoms": [{"atom": "Hf183", "bonds_angstrom": {"O139": 1.993, "O193": 1.998, "O121": 2.078, "O262": 2.136, "O272": 2.322}, "iao_charge": 1.45, "iao_charge_in_the_clean_stack": 1.64}, {"atom": "Hf194", "bonds_angstrom": {"O244": 1.949, "O264": 1.987, "O263": 1.998, "O169": 2.076, "O202": 2.127}, "iao_charge": 1.49, "iao_charge_in_the_clean_stack": 1.6}, {"atom": "Hf258", "bonds_angstrom": {"O187": 1.936, "O205": 2.012, "O193": 2.047, "O169": 2.069, "O223": 2.093}, "iao_charge": 1.49, "iao_charge_in_the_clean_stack": 1.59}], "distances_across_the_defect_angstrom": {"Hf183–Hf258": 3.45, "Hf194–Hf258": 3.53, "Hf183–Hf194": 3.93}, "largest_move_of_a_host_atom_angstrom": {"within 5 Å": 0.25, "beyond": 0.21}, "hirshfeld_spins": {"Hf183": 0.36, "Hf194": 0.23, "Hf258": 0.15}, "hyperfine_couplings_MHz": [{"atom": "Hf183", "isotope": "Hf-177", "isotropic": 220.8, "principal_values": [203.1, 208.6, 250.7]}, {"atom": "Hf194", "isotope": "Hf-177", "isotropic": 108.9, "principal_values": [98.9, 101.1, 126.8]}, {"atom": "O169", "isotope": "O-17", "isotropic": -15.6, "principal_values": [-25.8, -10.5, -10.5]}, {"atom": "O193", "isotope": "O-17", "isotropic": -12.3, "principal_values": [-23.1, -7.3, -6.6]}], "localised_orbitals": [{"eV": -0.78, "spin": "up", "filling": 1.0, "share_on_the_near_atoms": 0.92, "largest_shares": {"Hf183": 0.3, "Hf194": 0.18, "Hf258": 0.1, "O193": 0.08}}, {"eV": 1.39, "spin": "down", "filling": 0.0, "share_on_the_near_atoms": 0.89, "largest_shares": {"Hf183": 0.27, "Hf194": 0.18, "Hf258": 0.12, "O193": 0.07}}, {"eV": 2.23, "spin": "up", "filling": 0.0, "share_on_the_near_atoms": 0.38, "largest_shares": {"Hf183": 0.18, "Hf284": 0.12, "Hf228": 0.07, "O139": 0.04}}], "included_correction_for_periodic_images_eV": -0.11, "near_atoms_angstrom": {"Hf183": [0.68, -1.89, -0.41], "Hf194": [0.75, 2.03, -0.26], "Hf258": [-2.1, 0.08, -0.92], "O169": [-0.86, 1.63, -1.5], "O193": [-1.09, -1.66, -1.31], "O272": [0.81, -1.93, 1.91], "O187": [-2.62, 0.77, 0.81], "O139": [2.08, -1.19, -1.65], "O264": [2.31, 1.55, 0.88], "O124": [-1.46, -0.77, 2.51], "O244": [-0.29, 2.91, 1.14], "O202": [1.96, 1.57, -1.94], "Si247": [0.02, -1.0, 3.09], "O159": [0.83, 0.34, 3.31], "Si182": [-2.45, 0.54, 2.4], "O262": [0.4, -3.82, 0.46], "O121": [0.76, -3.29, -1.95], "O263": [0.91, 3.67, -1.38], "O223": [-2.92, 0.96, -2.64], "O205": [-3.88, -0.83, -1.16]}}, "change of HSE06's formation energy in a cell of twice the area, eV": 0.01}, {"charge": "0", "formation_energy_eV": {"HSE06": 6.64, "HISS": 7.02, "r²SCAN": 6.92}, "in_HSE06": {"net_spin_moment_mu_B": 0, "atoms": [{"atom": "Hf183", "bonds_angstrom": {"O139": 2.004, "O193": 2.02, "O121": 2.144, "O262": 2.191, "O272": 2.357, "Hf194": 3.737}, "iao_charge": 1.33, "iao_charge_in_the_clean_stack": 1.64}, {"atom": "Hf194", "bonds_angstrom": {"O244": 1.966, "O264": 1.991, "O263": 2.087, "O169": 2.096, "O202": 2.129, "Hf183": 3.737}, "iao_charge": 1.38, "iao_charge_in_the_clean_stack": 1.6}, {"atom": "Hf258", "bonds_angstrom": {"O187": 1.956, "O169": 2.065, "O193": 2.074, "O205": 2.083, "O223": 2.14}, "iao_charge": 1.35, "iao_charge_in_the_clean_stack": 1.59}], "distances_across_the_defect_angstrom": {"Hf183–Hf258": 3.26, "Hf194–Hf258": 3.34, "Hf183–Hf194": 3.74}, "largest_move_of_a_host_atom_angstrom": {"within 5 Å": 0.11, "beyond": 0.1}, "localised_orbitals": [{"eV": 0.05, "spin": "both", "filling": 1.0, "share_on_the_near_atoms": 0.92, "largest_shares": {"Hf183": 0.29, "Hf194": 0.21, "Hf258": 0.17, "O193": 0.06}}], "included_correction_for_periodic_images_eV": 0.0, "near_atoms_angstrom": {"Hf183": [0.59, -1.81, -0.45], "Hf194": [0.74, 1.92, -0.23], "Hf258": [-2.0, 0.12, -0.9], "O169": [-0.95, 1.8, -1.47], "O193": [-1.18, -1.71, -1.43], "O272": [0.78, -1.92, 1.9], "O187": [-2.65, 0.77, 0.83], "O264": [2.33, 1.54, 0.91], "O139": [2.08, -1.25, -1.66], "O124": [-1.51, -0.77, 2.58], "O202": [1.96, 1.52, -1.93], "O244": [-0.25, 2.92, 1.14], "Si247": [0.0, -1.0, 3.07], "O159": [0.82, 0.34, 3.31], "Si182": [-2.46, 0.55, 2.4], "O262": [0.33, -3.8, 0.44], "O121": [0.71, -3.31, -1.98], "O263": [0.95, 3.65, -1.37], "O223": [-2.83, 0.87, -2.72], "O205": [-3.85, -0.81, -1.13]}}, "change of HSE06's formation energy in a cell of twice the area, eV": 0.0}], "to_add_to_HSE06's_formation_energies_eV": {"with O from amorphous HfO₂ that is in equilibrium with the element Hf": -5.2, "with O from amorphous SiO₂ that is in equilibrium with the element Si": -4.29}, "agreement_of_the_functionals": {"formation_energies_of_one_sign": "3 of 3"}, "run_times": ["r²SCAN relaxation in our DFT code (289 atoms): 183 s on 16 vCPUs (AMD EPYC).", "search of the defect's forms with the learned potential PET-MAD, 2 runs (288 atoms): 302 to 394 s each on 16 vCPUs (AMD EPYC).", "r²SCAN single point with a search for lower states in our DFT code (289 atoms): 187 s on 32 vCPUs (AMD EPYC).", "r²SCAN rough single points on the proposed forms in our DFT code (288 atoms): 171 s on 16 vCPUs (AMD EPYC 9755).", "r²SCAN relaxation in our DFT code, 6 runs (288 to 289 atoms): 17 to 39 s each on one H100.", "relaxations with a learned potential, and not DFT, 6 runs (288 atoms): 8 to 14 s each on one shared H100.", "r²SCAN single point with a search for lower states in our DFT code, 3 runs (288 atoms): 20 to 32 s each on one H100.", "HSE06 relaxation in our DFT code (289 atoms): 627 s on 32 vCPUs (AMD EPYC).", "HSE06 single point with a search for lower states in our DFT code (289 atoms): 73 s on one H200.", "HSE06 relaxation in our DFT code, 6 runs (288 to 577 atoms): 30 to 199 s each on one H100.", "HSE06 single point with a search for lower states in our DFT code, 5 runs (288 atoms): 72 to 263 s each on one H100.", "HISS single point with a search for lower states in our DFT code, 3 runs (288 atoms): 88 to 103 s each on one H100.", "HISS single point with a search for lower states in our DFT code (289 atoms): 122 s on one H200.", "TASK single point with a search for lower states in our DFT code, 3 runs (288 atoms): 20 to 35 s each on one H100.", "TASK single point with a search for lower states in our DFT code (289 atoms): 224 s on 32 vCPUs (AMD EPYC).", "HSE06 relaxation in our DFT code (578 atoms): 91 s on one H200."]}